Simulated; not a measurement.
{"series": "A molecule parts over two of the surface's atoms (the etchant: HF; the surface: fluorinated bixbyite Y₂O₃(111), with 9.3 F per nm²; the site: 2; the cation's halogens: F₂; the atoms to which its halves are drawn: Y and O)", "what_changes": "the proton's relay", "about": "These values are gathered from the members' own records, and the series may have further members that aren't given here. A pair of members is compared in the methods that have both. The methods disagree on it if two put it in opposite orders, each by more than any stated margin, and it's otherwise too close to tell if one is within that margin. Signs are counted likewise. A percentage is null where the mean size is within the margin. Agreement between methods doesn't show that they're right.", "quantities": [{"quantity": "the adsorption energy, in eV", "methods_and_checks": ["Plane-wave PAW DFT on slabs in VASP 6.6.1, with no zero-point terms. A learned potential proposed the structures, r²SCAN+rVV10 converged them, and any other method is a single point on those. This sort of step hasn't been checked against measurements. Where 17 saddles from the same search were set against experiments, mostly for small molecules on silicon and metals, r²SCAN+rVV10's energy from the gas was off by 0.38 eV on average (70% of their mean size), and too low in 16. These checks, and any counts of repeated searches, are from calculations in our DFT code, another code. The quickest 26 of 28 steps that were searched afresh in both codes had the same sort of outcome, though in one a search found only a part of the path. Their r²SCAN+rVV10 barriers and other energies differed by a mean 0.018 eV (under 2%), and by at most 0.05 eV but for two reaction energies (0.13 and 0.28 eV), whose searches probably found different products. The other 2 weren't compared. RPBE has no dispersion term, so can put a state that dispersion binds, as it does a large adsorbed molecule, far too high. The methods' agreement is therefore also counted without it."], "members": [{"member": "HF", "note": "Its own record lists a doubt.", "r²SCAN+rVV10": -1.36, "HSE06-D3(BJ)": -1.22, "rev-vdW-DF2": -1.13, "RPBE": -0.38}, {"member": "H₂O", "note": "Its own record lists a doubt.", "r²SCAN+rVV10": -1.37, "HSE06-D3(BJ)": -1.24, "rev-vdW-DF2": -1.15, "RPBE": -0.39}, {"member": "none", "note": "Its own record lists a doubt.", "r²SCAN+rVV10": -0.9, "HSE06-D3(BJ)": -0.8, "rev-vdW-DF2": -0.78, "RPBE": -0.46}], "agreement": {"margin": 0.03, "all methods but RPBE": {"on_each_member's_sign": {"agree": 3, "disagree": 0}, "on_each_pair's_order": {"agree": 2, "disagree": 0, "too_close_to_tell": 1}}, "all methods": {"on_each_member's_sign": {"agree": 3, "disagree": 0}, "on_each_pair's_order": {"agree": 0, "disagree": 2, "too_close_to_tell": 1}}, "HSE06-D3(BJ) against r²SCAN+rVV10": {"on_each_member's_sign": {"agree": 3, "disagree": 0}, "on_each_pair's_order": {"agree": 2, "disagree": 0, "too_close_to_tell": 1}, "mean_difference": 0.123, "mean_absolute_difference_as_percent_of_the_mean_size": 10.2, "mean_absolute_difference_in_changes_between_members_as_percent_of_their_mean_size": 8.5}, "rev-vdW-DF2 against r²SCAN+rVV10": {"on_each_member's_sign": {"agree": 3, "disagree": 0}, "on_each_pair's_order": {"agree": 2, "disagree": 0, "too_close_to_tell": 1}, "mean_difference": 0.19, "mean_absolute_difference_as_percent_of_the_mean_size": 15.7, "mean_absolute_difference_in_changes_between_members_as_percent_of_their_mean_size": 23.4}, "RPBE against r²SCAN+rVV10": {"on_each_member's_sign": {"agree": 3, "disagree": 0}, "on_each_pair's_order": {"agree": 0, "disagree": 2, "too_close_to_tell": 1}, "mean_difference": 0.8, "mean_absolute_difference_as_percent_of_the_mean_size": 66.1, "mean_absolute_difference_in_changes_between_members_as_percent_of_their_mean_size": 114.9}}}, {"quantity": "the reaction energy, in eV", "methods_and_checks": ["Plane-wave PAW DFT on slabs in VASP 6.6.1, with no zero-point terms. A learned potential proposed the structures, r²SCAN+rVV10 converged them, and any other method is a single point on those. This sort of step hasn't been checked against measurements. Where 17 saddles from the same search were set against experiments, mostly for small molecules on silicon and metals, r²SCAN+rVV10's energy from the gas was off by 0.38 eV on average (70% of their mean size), and too low in 16. These checks, and any counts of repeated searches, are from calculations in our DFT code, another code. The quickest 26 of 28 steps that were searched afresh in both codes had the same sort of outcome, though in one a search found only a part of the path. Their r²SCAN+rVV10 barriers and other energies differed by a mean 0.018 eV (under 2%), and by at most 0.05 eV but for two reaction energies (0.13 and 0.28 eV), whose searches probably found different products. The other 2 weren't compared. RPBE has no dispersion term, so can put a state that dispersion binds, as it does a large adsorbed molecule, far too high. The methods' agreement is therefore also counted without it. A relay comes back unchanged, so it can't change this energy. Any differences here only show which forms of the surface and the product each case's search found."], "members": [{"member": "HF", "note": "Its own record lists a doubt.", "r²SCAN+rVV10": -1.62, "HSE06-D3(BJ)": -1.53, "rev-vdW-DF2": -1.43, "RPBE": -1.0}, {"member": "H₂O", "note": "Its own record lists a doubt.", "r²SCAN+rVV10": -1.62, "HSE06-D3(BJ)": -1.53, "rev-vdW-DF2": -1.43, "RPBE": -1.0}, {"member": "none", "note": "Its own record lists a doubt. Its path ends as *YF₂–F + H (on 1 O).", "r²SCAN+rVV10": -1.62, "HSE06-D3(BJ)": -1.53, "rev-vdW-DF2": -1.43, "RPBE": -1.01}], "agreement": {"margin": 0.03, "all methods but RPBE": {"on_each_member's_sign": {"agree": 3, "disagree": 0}, "on_each_pair's_order": {"agree": 0, "disagree": 0, "too_close_to_tell": 3}}, "all methods": {"on_each_member's_sign": {"agree": 3, "disagree": 0}, "on_each_pair's_order": {"agree": 0, "disagree": 0, "too_close_to_tell": 3}}, "HSE06-D3(BJ) against r²SCAN+rVV10": {"on_each_member's_sign": {"agree": 3, "disagree": 0}, "on_each_pair's_order": {"agree": 0, "disagree": 0, "too_close_to_tell": 3}, "mean_difference": 0.09, "mean_absolute_difference_as_percent_of_the_mean_size": 5.6, "mean_absolute_difference_in_changes_between_members_as_percent_of_their_mean_size": null}, "rev-vdW-DF2 against r²SCAN+rVV10": {"on_each_member's_sign": {"agree": 3, "disagree": 0}, "on_each_pair's_order": {"agree": 0, "disagree": 0, "too_close_to_tell": 3}, "mean_difference": 0.19, "mean_absolute_difference_as_percent_of_the_mean_size": 11.7, "mean_absolute_difference_in_changes_between_members_as_percent_of_their_mean_size": null}, "RPBE against r²SCAN+rVV10": {"on_each_member's_sign": {"agree": 3, "disagree": 0}, "on_each_pair's_order": {"agree": 0, "disagree": 0, "too_close_to_tell": 3}, "mean_difference": 0.617, "mean_absolute_difference_as_percent_of_the_mean_size": 38.1, "mean_absolute_difference_in_changes_between_members_as_percent_of_their_mean_size": null}}}]}